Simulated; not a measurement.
{"formula": "MgInIO6", "space_group": "P-31c", "property": "effective masses", "method": {"name": "r²SCAN without spin–orbit coupling or phonons, as the bare bands' conductivity masses, averaged over each edge's carriers at 300 K", "program": "The DFT code and BoltzTraP2 26.3.1", "known_error": "We have no test on bands as narrow as its holes', whose masses depend strongly on the functional, and whose real carriers often hop as small polarons, while in our tests the electrons' masses of 12 semiconductors were 8% off HSE06's."}, "notes": ["A carrier's mass is the harmonic mean over directions.", "The distance to the next band is the least at one k-point, among the states within 0.1 eV of the edge.", "Coordinates of k are in the reciprocal axes of the conventional cell.", "The remaining notes are on the crystal's structure and ground state.", "The gap in r²SCAN is typically 20 to 30% too narrow, by our tests."], "caution": "Some of these results are doubtful; see the notes after them.", "structure": {"cell": {"a": 5.265, "c": 8.868}, "sites": [["Mg", "2b", 0, 0, 0], ["In", "2c", "1/3", "2/3", 0.25], ["I", "2d", "2/3", "1/3", 0.25], ["O", "12i", 0.0392, 0.3683, 0.6303]], "relaxed_in": "r²SCAN", "starting_structure": "a calculated one from the Alexandria database"}, "values": {"electron_mass_mₑ": 0.38, "electron_masses_by_direction_mₑ": {"in the ab plane": 0.37, "along c": 0.4}, "electron_density_of_states_mass_mₑ": 0.37, "effective_density_of_conduction_states_at_300_K_per_cm3": 5.7e+18, "conduction_bottom_at": "Γ", "distance_to_the_next_conduction_band_eV": 1.3, "hole_mass_mₑ": 6.9, "hole_masses_by_direction_mₑ": {"in the ab plane": 14, "along c": 3.4}, "hole_density_of_states_mass_mₑ": 19, "effective_density_of_valence_states_at_300_K_per_cm3": 2.1e+21, "valence_top_at": "near k = (0.62, −0.29, 0.4)", "distance_to_the_next_valence_band_eV": 0.0}, "ground_state": {"method": "r²SCAN", "program": "dft", "energy_above_hull_meV_per_atom": 23, "magnetic_order": "none"}, "notes_on_the_results": {"notes": ["HSE06 puts the valence top at M, so the holes' masses may differ from these."]}, "run_times": {"this_property": ["r²SCAN single point with band energies, 2 runs (18 atoms, 48 k-points): 6 s (bands at 1 k-point) and 21 s (bands at 40 k-points) on 4 vCPUs (Intel Xeon).", "r²SCAN single point with band energies, 4 runs (18 atoms, 48 k-points): from 11 s (bands at 320 k-points) to 23 s (bands at 256 k-points) on 16 vCPUs, summing to 65 s.", "BoltzTraP2, band interpolation and Boltzmann transport (18 atoms, 7 bands, 519 irreducible k-points): 9 s on 4 vCPUs (AMD EPYC).", "Together these used 20 vCPU-minutes."]}}